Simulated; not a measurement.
{"formula": "AgCu2GeF8", "space_group": "P-1", "property": "magnetic ground state among collinear orders", "method": {"name": "r²SCAN+U (U = 3 eV on Cu)", "program": "dft", "known_error": "It can choose the wrong order, or give one to a crystal that really has none, and on three antiferromagnets of divalent Cu in our tests, r²SCAN with a U made the strongest coupling 1.3 to 1.9 times the measured one. Its competing phases and elements may have used one too. Put on one zero, their energies agreed within 0.13 meV per atom in nine of ten, but about one magnetic run in fifty ended in another state."}, "notes": ["The moments are spins alone, and a site's is that within a sphere whose radius is about 0.4 of its atom's shortest bond.", "A label such as F4 counts that element's sites, in the structure's order."], "caution": "Some of these results are doubtful; see the notes after them.", "structure": {"cell": {"a": 4.723, "b": 4.845, "c": 7.042, "alpha": 80.36, "beta": 81.76, "gamma": 85.31}, "sites": [["Ag", "1a", 0, 0, 0], ["Cu", "2i", 0.4497, 0.4705, 0.228], ["Ge", "1b", 0, 0, 0.5], ["F", "2i", 0.1791, 0.7934, 0.6897], ["F", "2i", 0.2334, 0.8423, 0.3169], ["F", "2i", 0.2481, 0.2742, 0.4762], ["F", "2i", 0.3281, 0.3177, 0.9937]], "relaxed_in": "r²SCAN+U (U = 3 eV on Cu)", "starting_structure": "a calculated one from the Alexandria database"}, "values": {"magnetic_order": "ferromagnetic", "kind_of_order_is_decided_in_this_method": false, "net_moment_μB_per_formula_unit": 1.0, "magnetisation_T": 0.074, "site_moments_μB": {"Cu": 0.41, "F4": 0.05}, "spin_polarisation_at_fermi_level_percent": -100, "whole_band_gap_of_the_insulating_spin_eV": 2.16, "list_of_orders": [{"order": "parallel spins", "energy_meV_per_magnetic_atom": 0}, {"order": "spins opposed in none of the Cu–Cu pairs at 3.15 Å, all at 3.99 Å and none at 4.72 Å", "energy_meV_per_magnetic_atom": 2.1}, {"order": "spins opposed in none of the Cu–Cu pairs at 3.15 Å, none at 3.99 Å and all at 4.72 Å", "energy_meV_per_magnetic_atom": 3.4}, {"order": "spins opposed in none of the Cu–Cu pairs at 3.15 Å, all at 3.99 Å and all at 4.72 Å", "energy_meV_per_magnetic_atom": 3.9}, {"order": "spins opposed in all of the Cu–Cu pairs at 3.15 Å, none at 3.99 Å and all at 4.72 Å", "energy_meV_per_magnetic_atom": 23}]}, "ground_state": {"method": "r²SCAN+U", "program": "dft", "energy_above_hull_meV_per_atom": 95}, "notes_on_the_results": {"notes": ["By their coarse meshes of k-points, the list's energies can be several meV off.", "The polarisation is averaged over about 0.1 eV, and is negative since it favours the minority spin.", "The magnetic order is undecided, since the lowest states are too close to rank with confidence. One of them has opposed spins and no net moment, and the values are for another.", "This is the lowest state found from 15 collinear starts. The list's distances and energies, per Cu, are from rougher runs with fewer k-points, on the structure relaxed from parallel spins. With the two compared states relaxed and with the full k-points, the best other state lies 1.9 meV per Cu higher. The list leaves out further states, from +15.1 up.", "The electrons with a U may settle in several states, and this is the lowest that a search found in this cell.", "The ground state's Fermi level lies about 0.2 eV above a gap of about 0.9 eV, with 1 electron between them for every 12 atoms, and about 0.2 eV below a gap of about 0.9 eV, with 1 hole between them for every 12 atoms. It is a half-metal, with its gap in the majority spin.", "The crystal comes out as a metal with its U, which suits insulators: a U favours moments, and an order of charges or orbitals that would open a gap can be missed."]}}